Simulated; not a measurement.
{"formula": "Ca4Au5In", "space_group": "P4/mmm", "property": "optical response and colour of a metal", "method": {"name": "r²SCAN", "program": "dft", "known_error": "In our tests on 21 metals, its reflectance near 633 nm missed the measured one by 4 percentage points in the median, but by 19 to 28 in copper, TiN and AuAl₂, and in an earlier test by 38 in VN."}, "notes": ["The spectrum is that of independent particles, without local fields or spin–orbit coupling. The free electrons' damping isn't calculated, but taken as 0.1 eV. The transitions between bands are smeared by 0.1 eV, and their lifetimes, which would smooth peaks and dips, are left out.", "A reflectance is a flat surface's at normal incidence, and the colour is that of its mirror reflection in daylight. They and ε are means over polarisations. The film is free-standing and has that mean ε, and the sunlight is AM1.5G. The sphere is far smaller than the wavelength, and a value for a range is a mean over photon energy.", "r²SCAN puts the filled d bands of Au too high, so any transitions from them begin too low, in a true metal by some tenths of an eV.", "The lowest plasmon is taken as the first energy at which ε₁ rises through zero with an ε₂ under 2, or under 5 if that zero is sharp. The strongest peak of energy loss can lie far higher. Over 8 eV ε₁ often grazes zero, so the plasmon can be many eV wide, and another zero could have counted. Its energy hasn't been tested against measurement."], "values": {"unscreened_plasma_energy_of_free_electrons_eV": 5.5, "least_unscreened_plasma_energy_over_polarisations_eV": 4.48, "polarisation_of_plasmon_and_onset": "across c", "lowest_plasmon_eV": 10.95, "interband_onset_eV": null, "reflectance_percent": {"450 nm": 57, "550 nm": 60, "633 nm": 66, "650 nm": 68}, "permittivity_at_633_nm": {"ε1": -8.6, "ε2": 9.5}, "interband_ε2": {"0.5 eV": 68, "0.75 eV": 52, "1 eV": 27, "1.25 eV": 16, "1.5 eV": 11, "2 eV": 9.2, "3 eV": 6.0, "5 eV": 5.4}, "plasmonic_quality_−ε1/ε2_at_633_nm": 0.9, "colour_CIELAB": {"L*": 82, "a*": 4, "b*": 3, "C*": 5}, "sunlight_absorbed_by_an_opaque_piece_percent": 28, "daylight_through_a_10_nm_film_percent": 40, "width_of_hyperbolic_range_eV": 0.0, "absorption_of_a_small_sphere_in_water_um2_per_um3": {"400 to 700 nm": 31, "700 to 1350 nm": 4.3}, "mean_interband_ε2_from_800_to_2500_nm": 32}, "structure": {"cell": {"a": 3.586, "c": 17.781}, "sites": [["Ca", "2g", 0, 0, 0.1027], ["Ca", "2g", 0, 0, 0.3096], ["Au", "1c", 0.5, 0.5, 0], ["Au", "2h", 0.5, 0.5, 0.2045], ["Au", "2h", 0.5, 0.5, 0.4089], ["In", "1b", 0, 0, 0.5]], "relaxed_in": "r²SCAN", "starting_structure": "a calculated one from the Alexandria database"}, "ground_state": {"method": "r²SCAN", "program": "dft", "energy_above_hull_meV_per_atom": 92, "magnetic_order": "none"}, "notes_on_the_results": {"notes": ["The free electrons' plasma energy is 5.50 eV (5.9 across c and 4.5 along c). The plasmon is given for light polarised across c, where the crystal conducts best. That polarisation's ε₁ first rises through zero at 4.42 eV, but with an ε₂ of 3.3 that is too damped to count as a plasmon. With such a loss a zero counts only if its width is under a fifth of its energy, and this one's width is 1.19 eV. The lowest zero that is sharp, or has little loss, is the plasmon at 10.95 eV.", "Up to 8 eV, the mean ε₂ of the transitions between bands has local peaks of 5.3 at 5.0 eV and 4.3 at 7.4 eV. For light polarised across c, the ε₂ of the transitions between bands is already over 1 at 0.3 eV, the lowest energy that is looked at, so no onset is given. A clear window, in which it stays under 1 just above the plasmon, is looked for only where the plasmon lies under 5 eV.", "At 633 nm, depending on the polarisation, it reflects 69% across c and 61% along c, a contrast of 8 points.", "Between 0.5 and 5 eV, a small sphere of it in water absorbs with its most prominent peak at 4.04 eV, where its cross-section for each volume is 84 μm² per μm³ and ε is −1.4 + 4.0i for the polarisation that absorbs most. The sphere's plasmon needs ε₁ near −3.5 and a small ε₂.", "From 6.28 eV to 6.64 eV, ε₁ is negative for one polarisation and positive for another, and that is the widest of several such stretches. But to count as hyperbolic it has to be larger in size than ε₂ in both, and no such range is 0.05 eV wide. Within that stretch it comes nearest at 6.57 eV, where ε is −0.18 + 3.2i across c and 0.18 + 3.2i along c.", "The remaining notes are on the crystal's structure and ground state.", "Spin–orbit coupling takes the ground state's density of states at the Fermi level from 0.58 to 0.46 per eV per atom."]}, "run_times": {"this_property": ["r²SCAN single point with independent-particle optics (10 atoms, 288 k-points, 163 bands, k·p interpolation between the k-points): 4.5 min on 4 vCPUs (Intel Xeon)."]}}